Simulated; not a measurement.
{"material": "amorphous B₆₀Al₄₀ oxide", "family": "silicate glasses and oxynitrides", "design": {"base": "B", "second": "Al", "second_percent": 40, "third": null, "third_percent": 0, "fourth": null, "fourth_percent": 0, "nitrogen": 0}, "nominal_atomic_percent": {"Al": 16.0, "B": 24.0, "O": 60.0}, "method": "One cell of this glass, which learned potentials quenched from the melt and DFT then relaxed. One cell's values scatter about the glass's. Springs kept the hot anions from pairing. So fast a quench leaves more disorder than a real glass has, and the composition may really crystallise or unmix. VASP then calculated the cells in r²SCAN+rVV10 at one k-point, without spin. A cell counts as relaxed if no force is over 0.15 eV/Å. A learned potential proposes how the ions follow a strain or a field, and directions in which it slides are pinned. That can leave one cell's modulus a fifth too high. The moduli are Voigt's averages, an upper bound. Neighbours are counted within 1.32 times the cation's usual distance to its three nearest anions, and their means are over the cations. The mean bond length averages each kind of bond's median. The formation energy is from the elements' crystals and molecules, whose runs had their own cutoff and k-meshes, with no correction. The electrons' responses are plain r²SCAN's. The spectrum is of independent electrons on a finer mesh, with the empty bands raised by HSE06's shift. Tauc's line is fitted where α is 30,000 to 200,000 per cm, and no gap is given where it ends well below the cells' lowest transitions. The index is at 633 nm, from ε∞ in a finite field, with that spectrum's dispersion.", "check_against_measurements": {"summary": "Against measurements on dense films and bulk glasses of oxides and oxynitrides, this method's mean error, and its root-mean-square error in a change, were: density 1% low and 5% (45 cases); Young's modulus 18% low and 21% (29 cases); index 1% high and 3% (34 cases); dielectric constant κ 3% low and 37% (76 cases); Tauc gap 13% low and 23% (31 cases, and 1 with no value). Over amorphous materials of all sorts, they were 1% high and 2% for 50 bond lengths, and 1% high and 13% for 53 coordination numbers. No formation energy or thermal conductivity was compared.", "properties": {"density": {"bar": "met", "least_change_taken_as_resolved": "12%"}, "Young's modulus": {"bar": "missed, with an error in a change of 21% (23% among films), against a bar of 11% and 64% for predicting no change", "least_change_taken_as_resolved": "26%"}, "refractive index": {"bar": "missed, with an error in a change of 4.1% among films, against a bar of 3.5% and 19% for predicting no change", "least_change_taken_as_resolved": "7%"}, "dielectric constant κ": {"bar": "missed, with an error in a change of 37% (45% among films), against a bar of 15% and 90% for predicting no change", "least_change_taken_as_resolved": "57%"}, "Tauc gap": {"bar": "missed, with an error in a change of 23%, against a bar of 9% and 39% for predicting no change", "least_change_taken_as_resolved": "26%"}, "mean bond length": {"bar": "missed, with an error in a change of 2.7% among films, against a bar of 2% and 22% for predicting no change", "least_change_taken_as_resolved": "4%"}, "mean coordination number": {"bar": "missed, with an error in a change of 13% (15% among films), against a bar of 10% and 69% for predicting no change", "least_change_taken_as_resolved": "17%"}}}, "atoms_in_the_cell": {"Al": 16, "B": 24, "O": 60}, "density_g_per_cm3": 2.631, "mean_coordination": 3.825, "mean_bond_length_angstrom": 1.607, "formation_energy_ev_per_atom": -2.799, "failures": ["It gave no elastic constants."], "structure_from_the_learned_potential": {"cubic_cell_side_angstrom": 10.167, "positions_angstrom": {"Al": [[5.845, 9.742, 1.329], [9.479, 5.458, 0.278], [6.293, 1.738, 0.303], [6.395, 1.71, 6.241], [9.418, 5.486, 7.262], [6.991, 5.98, 5.732], [4.093, 8.621, 6.926], [1.697, 1.083, 5.511], [8.709, 7.959, 2.142], [7.985, 1.649, 3.034], [3.138, 8.015, 4.391], [0.099, 7.757, 9.351], [3.536, 1.985, 1.644], [3.738, 7.862, 9.584], [5.417, 7.513, 2.287], [4.532, 4.712, 0.343]], "B": [[2.127, 4.789, 7.099], [7.046, 8.501, 6.855], [9.605, 6.753, 4.645], [3.736, 2.866, 4.242], [2.128, 4.416, 1.674], [9.12, 2.573, 10.044], [7.25, 4.298, 3.334], [4.534, 5.775, 7.632], [0.331, 0.467, 9.314], [0.344, 3.127, 6.727], [0.103, 3.058, 1.777], [2.013, 10.081, 2.876], [6.847, 5.281, 8.696], [3.95, 5.786, 2.761], [9.155, 0.989, 5.821], [2.127, 6.306, 0.158], [9.892, 0.019, 3.585], [6.137, 0.148, 8.405], [9.596, 8.889, 6.938], [1.287, 7.205, 6.278], [5.269, 9.804, 4.375], [7.155, 4.046, 0.704], [4.997, 4.239, 5.787], [2.494, 0.053, 8.121]], "O": [[7.422, 3.059, 3.835], [3.337, 4.984, 7.656], [6.981, 0.939, 1.818], [5.825, 3.525, 0.595], [2.48, 8.844, 3.042], [4.714, 1.06, 0.761], [6.709, 7.718, 5.842], [1.832, 7.559, 9.839], [1.047, 0.281, 3.968], [9.879, 6.056, 8.842], [9.468, 3.76, 7.226], [3.963, 4.068, 4.947], [2.261, 0.836, 1.968], [6.565, 0.037, 9.683], [2.63, 7.695, 6.082], [5.266, 9.324, 3.084], [5.999, 9.189, 7.506], [5.193, 5.57, 6.326], [7.506, 5.594, 7.559], [0.661, 7.299, 4.982], [9.729, 1.602, 9.41], [8.903, 0.693, 4.321], [2.513, 0.207, 6.784], [4.998, 5.703, 1.847], [0.443, 7.989, 7.324], [5.777, 1.331, 7.896], [8.067, 1.361, 6.484], [9.487, 2.09, 2.194], [3.449, 6.089, 10.134], [3.492, 9.334, 8.528], [9.413, 7.171, 0.737], [7.641, 4.495, 1.946], [4.406, 7.169, 7.981], [1.65, 0.666, 8.973], [1.662, 3.5, 6.949], [4.233, 6.857, 3.605], [1.211, 3.547, 2.322], [1.317, 5.414, 0.772], [7.576, 5.084, 9.888], [2.743, 5.251, 2.673], [4.379, 9.075, 5.207], [5.459, 5.187, 8.801], [6.998, 8.155, 1.824], [9.93, 9.447, 9.466], [7.787, 2.741, 10.159], [9.585, 9.426, 2.557], [5.959, 0.668, 4.865], [6.8, 5.325, 4.098], [4.273, 2.733, 3.028], [2.973, 1.915, 4.797], [4.716, 8.329, 0.796], [3.118, 3.648, 0.852], [1.208, 5.793, 6.761], [9.851, 3.647, 0.477], [0.21, 2.008, 5.899], [5.902, 3.356, 6.172], [8.321, 8.613, 7.362], [9.941, 9.979, 6.247], [9.059, 6.882, 3.451], [8.9, 6.088, 5.66]]}}, "structure_relaxed_by_dft": {"cubic_cell_side_angstrom": 10.138, "positions_angstrom": {"Al": [[5.837, 9.711, 1.329], [9.464, 5.445, 0.274], [6.259, 1.723, 0.258], [6.377, 1.714, 6.256], [9.385, 5.463, 7.229], [6.969, 5.992, 5.701], [4.055, 8.625, 6.908], [1.697, 1.064, 5.503], [8.7, 7.923, 2.126], [7.946, 1.645, 3.03], [3.12, 7.988, 4.375], [0.095, 7.735, 9.304], [3.521, 1.973, 1.617], [3.733, 7.851, 9.572], [5.42, 7.488, 2.298], [4.51, 4.701, 0.342]], "B": [[2.123, 4.757, 7.098], [7.029, 8.492, 6.809], [9.594, 6.706, 4.601], [3.727, 2.851, 4.228], [2.107, 4.41, 1.687], [9.093, 2.571, 9.996], [7.229, 4.292, 3.329], [4.523, 5.775, 7.615], [0.337, 0.48, 9.272], [0.333, 3.104, 6.727], [0.088, 3.044, 1.788], [2.001, 10.045, 2.855], [6.834, 5.29, 8.667], [3.951, 5.761, 2.767], [9.126, 0.979, 5.808], [2.114, 6.298, 0.164], [9.861, 0.014, 3.58], [6.131, 0.13, 8.398], [9.573, 8.855, 6.923], [1.289, 7.167, 6.259], [5.247, 9.796, 4.37], [7.128, 4.022, 0.688], [4.979, 4.242, 5.771], [2.515, 0.079, 8.132]], "O": [[7.427, 3.063, 3.848], [3.337, 4.965, 7.645], [6.942, 0.959, 1.806], [5.793, 3.507, 0.561], [2.464, 8.803, 3.014], [4.688, 1.039, 0.732], [6.703, 7.73, 5.771], [1.824, 7.55, 9.802], [1.049, 0.275, 3.963], [9.859, 6.027, 8.804], [9.42, 3.739, 7.213], [3.955, 4.071, 4.914], [2.236, 0.84, 1.953], [6.564, 10.125, 9.671], [2.628, 7.666, 6.072], [5.257, 9.31, 3.082], [5.981, 9.179, 7.463], [5.179, 5.577, 6.305], [7.487, 5.607, 7.524], [0.672, 7.267, 4.954], [9.708, 1.612, 9.355], [8.866, 0.687, 4.313], [2.511, 0.192, 6.784], [4.998, 5.676, 1.848], [0.448, 7.951, 7.305], [5.784, 1.344, 7.934], [8.04, 1.335, 6.494], [9.452, 2.063, 2.186], [3.437, 6.079, 10.117], [3.512, 9.333, 8.537], [9.384, 7.162, 0.708], [7.606, 4.47, 1.935], [4.385, 7.17, 7.962], [1.667, 0.694, 8.979], [1.652, 3.466, 6.977], [4.231, 6.841, 3.605], [1.183, 3.554, 2.345], [1.296, 5.41, 0.781], [7.567, 5.074, 9.851], [2.734, 5.242, 2.678], [4.341, 9.067, 5.191], [5.447, 5.201, 8.78], [6.994, 8.134, 1.837], [9.908, 9.427, 9.392], [7.758, 2.729, 10.112], [9.562, 9.386, 2.555], [5.931, 0.688, 4.878], [6.763, 5.326, 4.079], [4.259, 2.698, 3.01], [2.977, 1.908, 4.815], [4.712, 8.296, 0.813], [3.091, 3.635, 0.849], [1.204, 5.754, 6.727], [9.819, 3.636, 0.479], [0.208, 1.994, 5.884], [5.866, 3.349, 6.178], [8.298, 8.574, 7.336], [9.921, 9.937, 6.22], [9.075, 6.802, 3.391], [8.877, 6.069, 5.629]]}}, "run_times": ["melt and quench on the learned potential PET-MAD-S 1.6 (with VASP's single points, to correct its pressure), 6 runs (100 atoms): 3,195 to 3,721 s each on 4 vCPUs (Intel Xeon).", "r²SCAN+rVV10 relaxation in VASP, 6 runs (100 atoms): 214 to 372 s each on 16 vCPUs (AMD EPYC, Intel Xeon).", "r²SCAN response to a field in VASP, 4 runs (100 atoms): 612 to 992 s each on 16 vCPUs (AMD EPYC, Intel Xeon).", "r²SCAN+rVV10 force constants in VASP, 4 runs (100 atoms): 440 to 599 s each on 16 vCPUs (AMD EPYC, Intel Xeon).", "r²SCAN+rVV10 elastic constants in VASP, 6 runs (100 atoms): 553 to 963 s each on 16 vCPUs (AMD EPYC, Intel Xeon).", "HSE06 levels in VASP, 4 runs (100 atoms): 69 to 99 s each on 16 vCPUs (AMD EPYC, Intel Xeon).", "r²SCAN optical spectrum in VASP, 4 runs (100 atoms): 289 to 778 s each on 16 vCPUs (AMD EPYC, Intel Xeon)."]}